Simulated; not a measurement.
{"formula": "Sc2HfRu3Si3", "space_group": "Amm2", "property": "Mössbauer parameters", "of": {"nucleus": "99Ru"}, "method": {"name": "r²SCAN", "program": "dft", "known_error": "In our tests its isomer shifts missed 11 measured ones by 0.06 mm/s on average, of a range of 1.9."}, "notes": ["The parameters are for atoms at rest. Velocities are for the γ ray of 89.4 keV. The coupling is eQVzz, for the excited level's tabulated quadrupole moment Q of +231 mb (Stone, IAEA, INDC(NDS)-0833, 2021). A site's number counts its element's sites in the structure's order.", "The hyperfine field rests on the calculated magnetic order, leaves out its orbital and dipolar parts, which can be as large, and isn't given as a value. In our tests on two oxides, with parallel spins, it was 0.9 and 2.9 times the measured one.", "The isomer shift is against Ru metal, from the density at the nucleus by a straight line that is fitted to the measured shifts of 11 sites. Four of those are complex ions, which we calculated in salts of our own choice. We haven't compared this nucleus's calculated couplings with measured ones.", "Spin–orbit coupling is left out, which can move the gradients at and beside Hf. In our tests it moved some heavy elements' by next to nothing, and Bi's in Bi₂Se₃ by over half.", "The gradients are those of the magnetic state, whose order, uneven filling of the orbitals or slight distortion can give a site a gradient or an asymmetry that the structure's symmetry forbids."], "caution": "The crystal's structure or ground state is in some doubt; see the notes after the results.", "structure": {"cell": {"a": 3.446, "b": 11.783, "c": 6.831}, "sites": [["Sc", "4d", 0, 0.2025, 0], ["Hf", "2a", 0, 0, 0.3895], ["Ru", "2b", 0.5, 0, 0.0462], ["Ru", "4e", 0.5, 0.1234, 0.6695], ["Si", "2a", 0, 0, 0.7966], ["Si", "4e", 0.5, 0.168, 0.296]], "relaxed_in": "r²SCAN", "starting_structure": "a calculated one from the Open Quantum Materials Database"}, "values": {"sites": {"Ru1": {"isomer_shift_mm_per_s": -0.25, "quadrupole_coupling_mm_per_s": 0.62, "Vzz_1e21_V_per_m2": 7.98, "asymmetry": 0.27, "Vzz_axis": "along a", "contact_hyperfine_field_T": null}, "Ru2": {"isomer_shift_mm_per_s": -0.26, "quadrupole_coupling_mm_per_s": 0.69, "Vzz_1e21_V_per_m2": 8.93, "asymmetry": 0.22, "Vzz_axis": "along a", "contact_hyperfine_field_T": null}}, "mean_isomer_shift_mm_per_s": -0.26}, "ground_state": {"method": "r²SCAN", "program": "dft", "energy_above_hull_meV_per_atom": 3, "magnetic_order": "ferrimagnetic", "kind_of_order_is_decided_in_this_method": false}, "notes_on_the_results": {"notes": ["At Ru1 the calculation gives a contact hyperfine field of size 3.3 T.", "At Ru2 the calculation gives a contact hyperfine field of size 2.8 T.", "By Löwdin's projections, Ru1's d orbitals hold 7.45 electrons, and dxy + dx²−y² − (dxz + dyz)/2 − dz² is −0.05, with z along the axis of Vzz; Ru2's d orbitals hold 7.45 electrons, and dxy + dx²−y² − (dxz + dyz)/2 − dz² is −0.05, with z along the axis of Vzz. These counts move charge from anions to cations, so they compare only between sites with like neighbours, and to about 0.03 electron. A positive imbalance makes Vzz more positive, but uneven p orbitals, which aren't counted, often outweigh it.", "The remaining notes are on the crystal's structure and ground state.", "DFT often gives a metal weak moments that the real one lacks, so this one's may not be real."]}, "run_times": {"this_property": ["r²SCAN single point with electric field gradients, 2 runs (9 atoms, spin-polarised): 1.8 min (1,296 k-points) and 2.5 min (2,880 k-points) on 16 vCPUs (AMD EPYC).", "r²SCAN single point (9 atoms, 600 k-points, spin-polarised): 52 s on 16 vCPUs (AMD EPYC).", "Together these used 82 vCPU-minutes."]}}